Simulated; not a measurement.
{"formula": "C4H4O4", "space_group": "P2_1/c", "property": "electric field gradients and quadrupole couplings", "method": {"name": "r²SCAN+rVV10", "program": "dft", "known_error": "In our tests on 74 crystals, 83 quadrupole couplings of various elements lay typically 10% from the measured ones, and within 25% four times in five, though small ones can be far off."}, "notes": ["The gradients are for atoms at rest. Vzz is the tensor's principal value of largest size. A coupling is the size of eQVzz/h, for the isotope's tabulated quadrupole moment Q (Stone, IAEA, INDC(NDS)-0833, 2021). A site's number counts its element's sites in the structure's order.", "Our tests had no ²H. Where water or a CH₃, NH₃ or NH₄ group turns, a measured coupling is an average, and can be far smaller.", "The remaining notes are on the crystal's structure and ground state.", "In a crystal of molecules, the gap in r²SCAN+rVV10 was typically 35 to 45% narrower than by G₀W₀ in our tests."], "structure": {"cell": {"a": 6.86, "b": 10.004, "c": 7.008, "beta": 115.71}, "sites": [["C", "4e", 0.0283, 0.1508, 0.2777], ["C", "4e", 0.1922, 0.0663, 0.4413], ["C", "4e", 0.3677, 0.1053, 0.6137], ["C", "4e", 0.452, 0.2406, 0.6939], ["H", "4e", 0.1648, 0.5404, 0.9143], ["H", "4e", 0.2287, 0.6443, 0.4813], ["H", "4e", 0.2139, 0.1746, 0.9588], ["H", "4e", 0.4686, 0.0267, 0.7155], ["O", "4e", 0.0311, 0.2255, 0.7764], ["O", "4e", 0.1228, 0.5818, 0.3712], ["O", "4e", 0.3515, 0.1518, 0.0945], ["O", "4e", 0.3804, 0.7525, 0.6406]], "relaxed_in": "r²SCAN+rVV10", "starting_structure": "a measured one from the Crystallography Open Database"}, "values": {"sites": {"C1": {"Vzz_1e21_V_per_m2": 3.68, "asymmetry": 0.68}, "C2": {"Vzz_1e21_V_per_m2": 3.29, "asymmetry": 0.61}, "C3": {"Vzz_1e21_V_per_m2": 3.46, "asymmetry": 0.6}, "C4": {"Vzz_1e21_V_per_m2": 3.56, "asymmetry": 0.63}, "H1": {"Vzz_1e21_V_per_m2": 2.66, "asymmetry": 0.05, "isotope": "2H", "quadrupole_coupling_size_MHz": 0.184, "highest_NQR_line_MHz": 0.14}, "H2": {"Vzz_1e21_V_per_m2": 2.27, "asymmetry": 0.14, "isotope": "2H", "quadrupole_coupling_size_MHz": 0.157, "highest_NQR_line_MHz": 0.123}, "H3": {"Vzz_1e21_V_per_m2": 1.72, "asymmetry": 0.21, "isotope": "2H", "quadrupole_coupling_size_MHz": 0.119, "highest_NQR_line_MHz": 0.095}, "H4": {"Vzz_1e21_V_per_m2": 2.68, "asymmetry": 0.07, "isotope": "2H", "quadrupole_coupling_size_MHz": 0.185, "highest_NQR_line_MHz": 0.142}, "O1": {"Vzz_1e21_V_per_m2": -12.3, "asymmetry": 0.46, "Vzz_axis": "at 86° to its shortest bond (to C)", "isotope": "17O", "quadrupole_coupling_size_MHz": 7.6, "highest_NQR_line_MHz": 2.2}, "O2": {"Vzz_1e21_V_per_m2": 12.2, "asymmetry": 0.03, "Vzz_axis": "at 47° to the line to its nearest atom, an H", "isotope": "17O", "quadrupole_coupling_size_MHz": 7.55, "highest_NQR_line_MHz": 2.26}, "O3": {"Vzz_1e21_V_per_m2": 11.7, "asymmetry": 0.04, "Vzz_axis": "at 50° to the line to its nearest atom, an H", "isotope": "17O", "quadrupole_coupling_size_MHz": 7.25, "highest_NQR_line_MHz": 2.18}, "O4": {"Vzz_1e21_V_per_m2": -14.2, "asymmetry": 0.26, "Vzz_axis": "along b", "isotope": "17O", "quadrupole_coupling_size_MHz": 8.8, "highest_NQR_line_MHz": 2.61}}}, "ground_state": {"method": "r²SCAN+rVV10", "program": "dft", "energy_above_hull_meV_per_atom": 174, "magnetic_order": "none"}, "notes_on_the_results": {"notes": ["By Löwdin's projections, O1's p orbital along the axis of Vzz holds 1.78 electrons, and the two across it 1.50 each on average; O2's p orbital along the axis of Vzz holds 1.36 electrons, and the two across it 1.72 each on average; O4's p orbital along the axis of Vzz holds 1.82 electrons, and the two across it 1.48 each on average. These counts move charge from anions to cations, so they compare only between sites with like neighbours, and to about 0.03 electron. In our tests such counts followed large changes of a gradient, but not always those of about 10%.", "The remaining notes are on the crystal's structure and ground state.", "Its volume ends 8% smaller and its cell's c ends 7% shorter than in the measured structure from which it began. The calculation leaves out thermal and zero-point expansion."]}, "run_times": {"this_property": ["r²SCAN+rVV10 single point with electric field gradients (48 atoms, 90 k-points): 16 s on 16 vCPUs (Intel Xeon).", "r²SCAN+rVV10 single point (48 atoms, 90 k-points): 29 s on 16 vCPUs (Intel Xeon).", "Together these used 12 vCPU-minutes."]}}